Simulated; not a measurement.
{"layers_of": "RhCp", "formula": "RhC5H5", "series": "Only the coverage changes.", "abbreviations": {"Cp": "cyclopentadienyl, C5H5"}, "face": "Rh(111)", "about": "Part of a network of reactions for the thermal atomic layer deposition of Rh on itself. The slab was cut from the crystal at rev-vdW-DF2's lattice (a = 3.811 Å), and is 6.6 Å thick, with its lowest 50% of atoms held. In rev-vdW-DF2's tests of this slab with Cl, CO and an adatom, a finer k-mesh than the energies' moved an energy of adsorption by up to 0.01 eV (0.6%), a wider cell (where the site was the same) by 0.04 eV (2.1%), and more held layers by 0.06 eV (3.0%), where the percentages are of those energies' mean size. The clean slab has no moment in rev-vdW-DF2, but r²SCAN+rVV10 has a magnetic state that is 3 meV an atom lower, which isn't used.", "method": "Plane-wave PAW DFT in our DFT code. rev-vdW-DF2 made the structures and vibrations, from starts that learned potentials proposed, and r²SCAN+rVV10, optB88-vdW and RPBE are single points on those structures. optB88-vdW is close kin to rev-vdW-DF2, so their agreement shows little. RPBE has no dispersion, so it binds large fragments too weakly, to the slab and to each other. A star marks what is adsorbed. Energies are electronic, with no zero-point energy unless they say so. PET-MAD ran with D3 dispersion. The slab is Rh100, with its lowest 50 atoms held, in a cell of 1.57 nm² by 25 Å, with a dipole correction. Its k-mesh is 2×2 shifted for structures and 3×3 for energies, which are extrapolated from a Gaussian smearing of 0.2 eV. Each energy had a search for lower electronic states. rev-vdW-DF2's also tested for a magnet, and the other methods have spin only where it found one. Each layer is the lowest that was found with every copy whole and touching the slab, and with no atom of the slab over about 1.8 Å from its site. It has to repeat with the cell, so an order that doesn't fit is missed. Copies may not come within bonding distance, of about 1.25 single bonds, except by metal, Si or B atoms, or as bare P. Nothing here tests a layer against breaking up, or against a compound of the film. The cell holds only a few copies, and some counts can't pack evenly in it. So where the binding jumps, and by how much, depends on the cell as well as on the ligand. ", "known_errors": ["Against 9 binding energies of H, O and small molecules on Ru, Rh and Ir, derived from measurements, the mean absolute error was 0.33 eV (29% of the mean size) in rev-vdW-DF2, 0.49 (43%) in r²SCAN+rVV10, 0.33 (29%) in optB88-vdW and 0.29 (25%) in RPBE. In rev-vdW-DF2, all of them were too strong. RPBE's error is mostly that of NH₃ and two alkanes, which it binds too weakly or not at all. In rev-vdW-DF2, 7 differences between them of over 0.2 eV (0.61 on average) were 25% off, and 100% had the right sign. So rev-vdW-DF2 missed our pass mark (0.2 eV and 25%, with differences under 50% off and 85% right in sign). Trends between faces are barely tested. No measured case had a halogen, a precursor or a large ligand, or was on Mo or a compound.", "Against the 7 densest layers seen in vacuum on Ru and Rh, the mean absolute error was 0.10 of a layer (17% of the mean size) in rev-vdW-DF2, 0.14 (23%) in r²SCAN+rVV10, 0.10 (17%) in optB88-vdW and 0.08 (14%) in RPBE. Ours end where one more molecule binds by under 30 kT, partly at assumed temperatures, and Cl's and Br's were 56% and 31% too dense in rev-vdW-DF2, though slow sticking may limit the measured ones. Against 2 measured falls of binding with coverage on Ru, the mean absolute error was 0.18 eV (41% of the mean size) in rev-vdW-DF2, 0.15 (34%) in r²SCAN+rVV10, 0.18 (40%) in optB88-vdW and 0.07 (16%) in RPBE. So rev-vdW-DF2 met our pass mark (20% in the layers, and 0.2 eV and 50% in the falls). No measured case was of a large ligand, or on Mo or a compound.", "For 42 random fragments and faces, a search twice as long from another seed differed by 0.010 eV a copy on average over 216 counts (4% of their mean change with coverage), and 0.24 at worst, where no atom of the slab had moved by over 0.8 Å. Where one had, it was 0.037 eV a copy on average over 69 counts (11% of their mean change with coverage), and 0.23 at worst.", "In 54 random cases with no spin in the narrower cells, VASP's r²SCAN+rVV10 gave the changes in a copy's mean energy with coverage within 0.011 eV of this program's on average (2.4% of their mean size), and 0.05 eV at worst."], "search": "At each count the learned potential PET-MAD began 64 to 128 relaxations, of ordered and random arrangements and of changes to the lowest. Another learned potential also ranked the lowest, with short anneals. DFT relaxed up to 4 of each count, and a lower one may exist.", "reaction": "Rh(solid) + 5 CH4(g) → Rh(Cp)* + 7.5 H2(g)", "how_to_read": "A further copy's energy is the mean for those added since the row before. Structures have z from the clean slab's highest atom, and leave out H. Distances between copies leave out H.", "clean_face_in_rev-vdW-DF2": {"sides_Å": [[13.48, 0.0], [-6.74, 11.67]], "repeats_of_its_smallest_cell": 25, "work_function_eV": 5.42, "highest_atoms_Å": "Rh 0.00 0.00 -2.17; Rh -1.35 2.33 -2.17; Rh -2.70 4.67 -2.17; Rh -4.04 7.00 -2.17; Rh -5.39 9.34 -2.17; Rh 2.69 0.00 -2.17; Rh 1.35 2.33 -2.17; Rh 0.00 4.67 -2.17; Rh -1.35 7.00 -2.17; Rh -2.70 9.34 -2.17; Rh 5.39 0.00 -2.17; Rh 4.04 2.33 -2.17; Rh 2.69 4.67 -2.17; Rh 1.35 7.00 -2.17; Rh 0.00 9.34 -2.17; Rh 8.08 0.00 -2.17; Rh 6.74 2.33 -2.17; Rh 5.39 4.67 -2.17; Rh 4.04 7.00 -2.17; Rh 2.69 9.34 -2.17; Rh 10.78 0.00 -2.17; Rh 9.43 2.33 -2.17; Rh 8.08 4.67 -2.17; Rh 6.74 7.00 -2.17; Rh 5.39 9.34 -2.17; Rh 0.00 1.55 0.00; Rh -1.34 3.89 0.00; Rh -2.69 6.22 0.00; Rh -4.04 8.56 0.00; Rh -5.39 10.89 0.00; Rh 2.70 1.55 0.00; Rh 1.35 3.89 0.00; Rh 0.00 6.22 0.00; Rh -1.34 8.56 0.00; Rh -2.69 10.89 0.00; Rh 5.39 1.55 0.00; Rh 4.05 3.89 0.00; Rh 2.70 6.22 0.00; Rh 1.35 8.56 0.00; Rh 0.00 10.89 0.00; Rh 8.09 1.55 0.00; Rh 6.74 3.89 0.00; Rh 5.39 6.22 0.00; Rh 4.05 8.56 0.00; Rh 2.70 10.89 0.00; Rh 10.78 1.55 0.00; Rh 9.44 3.89 0.00; Rh 8.09 6.22 0.00; Rh 6.74 8.56 0.00; Rh 5.39 10.89 0.00"}, "layers": [{"copies": 1, "per_nm²": 0.6, "each_further_copy_eV": {"rev-vdW-DF2": 5.03, "r²SCAN+rVV10": 5.59, "optB88-vdW": 4.99, "RPBE": 6.17, "range": "1.18 eV, 22% of their mean size (0.60 eV without RPBE)", "signs": "agree"}, "in_rev-vdW-DF2": {"copies_by_their_bonds": {"Rh to 3 Rh": 1}, "bonds_to_the_slab_Å": {"Rh–Rh": "2.53"}, "mean_bader_charge_e": 0.28, "work_function_eV": 4.7, "largest_move_of_a_slab_atom_Å": 0.08, "structure_Å": "Rh 2.70 4.66 1.96; C 2.55 3.44 3.80; C 3.80 4.14 3.80; C 3.53 5.54 3.80; C 2.11 5.72 3.80; C 1.50 4.43 3.79"}}, {"copies": 2, "per_nm²": 1.3, "each_further_copy_eV": {"rev-vdW-DF2": 5.15, "r²SCAN+rVV10": 5.71, "optB88-vdW": 5.08, "RPBE": 6.68, "range": "1.60 eV, 28% of their mean size (0.63 eV without RPBE)", "signs": "agree"}, "mean_of_all_copies_eV": {"rev-vdW-DF2": 5.09, "r²SCAN+rVV10": 5.65, "optB88-vdW": 5.03, "RPBE": 6.42}, "in_rev-vdW-DF2": {"copies_by_their_bonds": {"Rh to 3 Rh": 2}, "bonds_to_the_slab_Å": {"Rh–Rh": "2.56 to 2.66"}, "to_the_nearest_other_copy_Å": "2.75", "contacts_of_bonding_length_between_copies": {"Rh–Rh": 1}, "mean_bader_charge_e": 0.2, "work_function_eV": 4.25, "largest_move_of_a_slab_atom_Å": 0.12, "structure_Å": "Rh 5.41 7.77 2.16; C 7.15 8.02 3.55; C 6.03 7.55 4.29; C 4.99 8.53 4.19; C 5.48 9.62 3.41; C 6.82 9.31 3.02; Rh 3.93 5.46 2.15; C 3.62 5.50 4.38; C 4.54 4.45 4.08; C 3.86 3.51 3.24; C 2.51 3.98 3.05; C 2.37 5.22 3.74"}}, {"copies": 3, "per_nm²": 1.9, "each_further_copy_eV": {"rev-vdW-DF2": 4.79, "r²SCAN+rVV10": 5.25, "optB88-vdW": 4.76, "RPBE": 6.58, "range": "1.82 eV, 34% of their mean size (0.49 eV without RPBE)", "signs": "agree"}, "mean_of_all_copies_eV": {"rev-vdW-DF2": 4.99, "r²SCAN+rVV10": 5.52, "optB88-vdW": 4.94, "RPBE": 6.47}, "in_rev-vdW-DF2": {"copies_by_their_bonds": {"Rh to 3 Rh": 3}, "bonds_to_the_slab_Å": {"Rh–Rh": "2.63 to 2.73"}, "to_the_nearest_other_copy_Å": "2.73", "contacts_of_bonding_length_between_copies": {"Rh–Rh": 3}, "mean_bader_charge_e": 0.15, "work_function_eV": 3.92, "largest_move_of_a_slab_atom_Å": 0.12, "structure_Å": "Rh 8.07 4.60 2.25; C 9.15 2.79 3.14; C 8.21 3.29 4.08; C 8.58 4.64 4.40; C 9.76 4.97 3.66; C 10.12 3.82 2.89; Rh 6.80 7.02 2.26; C 7.86 7.80 4.09; C 6.50 7.46 4.40; C 5.64 8.33 3.65; C 6.47 9.20 2.88; C 7.84 8.85 3.14; Rh 5.34 4.71 2.26; C 4.12 5.26 4.06; C 5.11 4.27 4.40; C 4.81 3.07 3.68; C 3.64 3.32 2.89; C 3.23 4.68 3.12"}}, {"copies": 4, "per_nm²": 2.5, "each_further_copy_eV": {"rev-vdW-DF2": 5.09, "r²SCAN+rVV10": 5.63, "optB88-vdW": 4.99, "RPBE": 6.44, "range": "1.45 eV, 26% of their mean size (0.64 eV without RPBE)", "signs": "agree"}, "mean_of_all_copies_eV": {"rev-vdW-DF2": 5.01, "r²SCAN+rVV10": 5.55, "optB88-vdW": 4.95, "RPBE": 6.47}, "in_rev-vdW-DF2": {"copies_by_their_bonds": {"Rh to 3 Rh": 4}, "bonds_to_the_slab_Å": {"Rh–Rh": "2.52 to 2.74"}, "to_the_nearest_other_copy_Å": "2.72 to 3.77", "contacts_of_bonding_length_between_copies": {"Rh–Rh": 3}, "mean_bader_charge_e": 0.12, "work_function_eV": 3.83, "largest_move_of_a_slab_atom_Å": 0.12, "structure_Å": "Rh 5.39 7.82 2.26; C 5.21 9.14 4.07; C 4.86 7.79 4.41; C 3.69 7.43 3.67; C 3.31 8.56 2.88; C 4.26 9.61 3.12; Rh 6.67 5.43 2.26; C 5.61 4.61 4.08; C 6.94 5.01 4.42; C 7.85 4.17 3.68; C 7.07 3.27 2.90; C 5.68 3.55 3.13; Rh -1.27 2.39 1.99; C 0.03 2.08 3.75; C -0.28 3.48 3.63; C -1.70 3.62 3.77; C -2.26 2.32 3.97; C -1.19 1.37 3.97; Rh 8.11 7.74 2.27; C 9.31 7.24 4.11; C 8.33 8.24 4.41; C 8.63 9.41 3.65; C 9.81 9.13 2.88; C 10.21 7.79 3.16"}}, {"copies": 5, "per_nm²": 3.2, "each_further_copy_eV": {"rev-vdW-DF2": 5.48, "r²SCAN+rVV10": 6.0, "optB88-vdW": 5.39, "RPBE": 7.21, "range": "1.82 eV, 30% of their mean size (0.61 eV without RPBE)", "signs": "agree"}, "mean_of_all_copies_eV": {"rev-vdW-DF2": 5.11, "r²SCAN+rVV10": 5.64, "optB88-vdW": 5.04, "RPBE": 6.62}, "in_rev-vdW-DF2": {"copies_by_their_bonds": {"Rh to 3 Rh": 5}, "bonds_to_the_slab_Å": {"Rh–Rh": "2.47 to 2.77"}, "to_the_nearest_other_copy_Å": "2.66 to 3.78", "contacts_of_bonding_length_between_copies": {"Rh–Rh": 3}, "mean_bader_charge_e": 0.09, "work_function_eV": 3.75, "largest_move_of_a_slab_atom_Å": 0.13, "structure_Å": "Rh 1.36 9.97 2.26; C 2.57 9.45 4.10; C 1.63 10.49 4.42; C 1.94 11.63 3.61; C 3.07 11.29 2.80; C 3.45 9.94 3.10; Rh -1.29 10.08 2.26; C -1.84 10.04 4.41; C -1.46 11.39 4.10; C -2.36 11.88 3.11; C -3.31 10.85 2.82; C -2.99 9.71 3.62; Rh -0.07 7.68 2.25; C 0.18 7.26 4.41; C 1.11 6.45 3.69; C 0.37 5.54 2.88; C -1.03 5.79 3.10; C -1.14 6.84 4.05; Rh 5.47 4.71 2.00; C 6.47 5.79 3.63; C 5.05 5.96 3.77; C 4.47 4.67 3.99; C 5.54 3.70 3.99; C 6.77 4.40 3.76; Rh -0.06 0.34 2.07; C -1.17 1.19 3.81; C -0.73 -0.12 4.19; C 0.70 -0.13 4.14; C 1.14 1.17 3.74; C -0.01 1.98 3.54"}}, {"copies": 6, "per_nm²": 3.8, "each_further_copy_eV": {"rev-vdW-DF2": 5.36, "r²SCAN+rVV10": 5.77, "optB88-vdW": 5.29, "RPBE": 8.11, "range": "2.82 eV, 46% of their mean size (0.48 eV without RPBE)", "signs": "agree"}, "mean_of_all_copies_eV": {"rev-vdW-DF2": 5.15, "r²SCAN+rVV10": 5.66, "optB88-vdW": 5.08, "RPBE": 6.87}, "in_rev-vdW-DF2": {"copies_by_their_bonds": {"Rh to 3 Rh": 6}, "bonds_to_the_slab_Å": {"Rh–Rh": "2.58 to 2.81"}, "to_the_nearest_other_copy_Å": "2.73 to 2.74", "contacts_of_bonding_length_between_copies": {"Rh–Rh": 6}, "mean_bader_charge_e": 0.06, "work_function_eV": 3.5, "largest_move_of_a_slab_atom_Å": 0.11, "structure_Å": "Rh -5.12 9.34 2.28; C -5.01 9.78 4.50; C -5.67 10.90 3.92; C -4.79 11.50 2.97; C -3.57 10.74 2.96; C -3.70 9.68 3.92; Rh 6.60 7.24 2.28; C 4.57 6.45 2.97; C 5.52 5.98 3.92; C 6.16 7.12 4.50; C 5.59 8.30 3.92; C 4.61 7.88 2.96; Rh 1.08 10.11 2.28; C 1.64 8.55 3.92; C 0.97 9.67 4.50; C -0.33 9.76 3.93; C -0.46 8.70 2.97; C 0.76 7.96 2.97; Rh 9.56 0.55 2.28; C 10.58 -0.50 3.93; C 10.00 0.68 4.50; C 10.63 1.81 3.92; C 11.59 1.36 2.97; C 11.56 -0.08 2.97; Rh 6.87 1.01 2.29; C 6.54 1.32 4.50; C 7.27 2.41 3.92; C 6.41 3.05 2.97; C 5.15 2.36 2.97; C 5.24 1.30 3.93; Rh 9.30 6.77 2.28; C 11.00 5.40 2.97; C 10.92 6.46 3.92; C 9.62 6.45 4.49; C 8.88 5.37 3.92; C 9.73 4.72 2.96"}}, {"copies": 7, "per_nm²": 4.5, "each_further_copy_eV": {"rev-vdW-DF2": 5.74, "r²SCAN+rVV10": 6.22, "optB88-vdW": 5.65, "RPBE": 7.91, "range": "2.26 eV, 35% of their mean size (0.57 eV without RPBE)", "signs": "agree"}, "mean_of_all_copies_eV": {"rev-vdW-DF2": 5.23, "r²SCAN+rVV10": 5.74, "optB88-vdW": 5.16, "RPBE": 7.01}, "in_rev-vdW-DF2": {"copies_by_their_bonds": {"Rh to 3 Rh": 7}, "bonds_to_the_slab_Å": {"Rh–Rh": "2.44 to 2.89"}, "to_the_nearest_other_copy_Å": "2.68 to 3.11", "contacts_of_bonding_length_between_copies": {"Rh–Rh": 6}, "mean_bader_charge_e": 0.04, "work_function_eV": 3.5, "largest_move_of_a_slab_atom_Å": 0.12, "structure_Å": "Rh 2.30 4.34 2.12; C 0.94 3.46 3.63; C 0.93 4.87 3.80; C 2.24 5.28 4.20; C 3.06 4.13 4.29; C 2.27 3.00 3.92; Rh 1.15 10.18 2.28; C 1.77 8.66 3.86; C 1.08 9.74 4.49; C -0.24 9.79 3.96; C -0.37 8.75 2.99; C 0.88 8.04 2.93; Rh 2.91 12.22 2.28; C 3.94 11.20 3.95; C 3.40 12.42 4.49; C 4.03 13.51 3.83; C 4.95 12.98 2.87; C 4.90 11.55 2.95; Rh -4.10 6.80 2.28; C -2.44 6.47 3.86; C -3.72 6.49 4.49; C -4.50 5.42 3.95; C -3.71 4.75 2.97; C -2.43 5.40 2.92; Rh 6.75 7.34 2.30; C 4.77 6.58 2.94; C 5.73 6.09 3.88; C 6.34 7.21 4.51; C 5.76 8.40 3.98; C 4.79 8.01 3.00; Rh -4.99 9.40 2.27; C -4.87 9.86 4.48; C -5.53 10.96 3.88; C -4.66 11.53 2.90; C -3.43 10.79 2.92; C -3.56 9.75 3.90; Rh 6.97 1.03 2.30; C 6.69 1.35 4.52; C 7.40 2.45 3.93; C 6.53 3.07 2.98; C 5.29 2.35 2.97; C 5.39 1.30 3.94"}}, {"copies": 8, "per_nm²": 5.1, "each_further_copy_eV": {"rev-vdW-DF2": 9.4, "r²SCAN+rVV10": 10.27, "optB88-vdW": 9.23, "RPBE": 11.96, "range": "2.73 eV, 27% of their mean size (1.04 eV without RPBE)", "signs": "agree"}, "mean_of_all_copies_eV": {"rev-vdW-DF2": 5.75, "r²SCAN+rVV10": 6.31, "optB88-vdW": 5.67, "RPBE": 7.63}, "in_rev-vdW-DF2": {"copies_by_their_bonds": {"Rh to 3 Rh": 7, "C to 1 Rh (×2); Rh to 3 Rh": 1}, "bonds_to_the_slab_Å": {"C–Rh": "2.09 to 2.15", "Rh–Rh": "2.52 to 3.10"}, "to_the_nearest_other_copy_Å": "2.08 to 2.80", "contacts_of_bonding_length_between_copies": {"Rh–Rh": 6, "C–Rh": 5}, "mean_bader_charge_e": 0.03, "work_function_eV": 3.92, "largest_move_of_a_slab_atom_Å": 0.26, "structure_Å": "Rh -1.27 6.38 2.17; C -2.38 6.34 4.21; C -1.08 5.81 4.41; C -0.92 4.69 3.54; C -2.15 4.51 2.83; C -3.05 5.56 3.22; Rh 6.69 1.26 2.34; C 8.27 3.13 3.38; C 8.86 3.06 4.64; C 7.83 3.04 5.62; C 6.61 3.09 4.97; C 6.83 3.10 3.53; Rh -2.74 12.49 2.27; C -4.92 11.06 3.16; C -3.50 10.84 3.51; C -3.07 9.57 2.92; C -4.15 9.09 2.05; C -5.28 10.04 2.16; Rh 1.34 7.07 2.16; C 2.17 5.97 4.01; C 1.77 7.26 4.45; C 2.49 8.24 3.73; C 3.34 7.57 2.81; C 3.15 6.16 2.98; Rh 6.65 6.95 2.25; C 5.97 6.09 4.23; C 5.65 7.46 4.39; C 6.85 8.21 4.27; C 7.92 7.30 4.12; C 7.39 5.98 4.09; Rh 12.34 0.46 2.14; C 11.53 -0.88 3.74; C 12.21 0.20 4.39; C 11.59 1.42 4.01; C 10.53 1.10 3.10; C 10.47 -0.33 2.97; Rh 1.41 1.15 2.14; C 1.50 2.33 4.28; C 2.52 1.77 5.05; C 3.76 1.96 4.39; C 3.54 2.72 3.19; C 2.09 2.92 3.09; Rh -1.28 10.36 2.16; C 0.56 11.77 4.06; C -0.28 11.60 5.25; C -0.84 10.35 5.26; C -0.40 9.63 4.08; C 0.50 10.48 3.37"}}, {"copies": 9, "per_nm²": 5.7, "each_further_copy_eV": {"rev-vdW-DF2": 8.01, "r²SCAN+rVV10": 8.76, "optB88-vdW": 7.99, "RPBE": 9.73, "range": "1.74 eV, 20% of their mean size (0.77 eV without RPBE)", "signs": "agree"}, "mean_of_all_copies_eV": {"rev-vdW-DF2": 6.0, "r²SCAN+rVV10": 6.58, "optB88-vdW": 5.93, "RPBE": 7.86}, "in_rev-vdW-DF2": {"copies_by_their_bonds": {"Rh to 3 Rh": 6, "C to 1 Rh (×2); C to 2 Rh; H to 1 Rh; Rh to 3 Rh": 2, "C to 1 Rh (×2); Rh to 3 Rh": 1}, "bonds_to_the_slab_Å": {"C–Rh": "2.10 to 2.41", "H–Rh": "1.88 to 1.91", "Rh–Rh": "2.48 to 3.15"}, "to_the_nearest_other_copy_Å": "2.05 to 2.67", "contacts_of_bonding_length_between_copies": {"Rh–Rh": 8, "C–Rh": 5}, "mean_bader_charge_e": -0.05, "work_function_eV": 4.42, "largest_move_of_a_slab_atom_Å": 0.21, "structure_Å": "Rh -1.50 7.12 2.07; C -2.35 8.20 4.84; C -2.02 7.66 6.06; C -2.13 6.22 5.98; C -2.52 5.88 4.71; C -2.65 7.10 3.91; Rh 5.78 3.24 2.17; C 6.87 4.82 3.40; C 7.30 4.66 4.75; C 6.17 4.77 5.59; C 5.04 5.00 4.80; C 5.44 5.05 3.43; Rh -2.80 13.19 2.32; C -4.54 11.34 3.25; C -3.06 11.37 3.24; C -2.61 10.33 2.30; C -3.80 9.65 1.81; C -4.98 10.34 2.29; Rh 1.04 7.06 2.20; C 0.97 5.77 4.00; C 0.89 7.12 4.46; C 2.09 7.80 4.10; C 2.89 6.89 3.36; C 2.21 5.63 3.29; Rh 6.74 7.17 2.11; C 5.59 8.09 4.81; C 5.70 9.21 5.59; C 7.07 9.68 5.55; C 7.79 8.84 4.74; C 6.91 7.79 4.22; Rh 12.15 1.25 2.14; C 11.88 -1.52 2.14; C 11.75 -0.48 3.17; C 10.31 -0.36 3.47; C 9.56 -1.22 2.57; C 10.53 -1.99 1.81; Rh 1.35 1.23 2.17; C 0.89 1.99 4.95; C 1.88 1.54 5.85; C 3.14 1.89 5.34; C 2.98 2.55 4.09; C 1.53 2.61 3.83; Rh -0.02 12.54 2.17; C 0.04 13.01 5.29; C -0.51 12.28 6.31; C -0.55 10.89 5.92; C 0.00 10.76 4.66; C 0.39 12.09 4.20; Rh -4.00 1.13 2.22; C -4.06 3.12 2.95; C -2.98 2.50 3.65; C -1.71 3.01 3.11; C -2.03 4.07 2.13; C -3.52 4.18 2.07"}}], "denser_layers": "With 10 copies PET-MAD's relaxations left no such layer: two copies came within bonding distance (31 starts); a copy broke up (17 starts); a copy rose out of contact with the slab (16 starts). DFT didn't try that count. So the last row is where the search ended, and a real layer may saturate before or after it.", "unevenness": "In rev-vdW-DF2 these counts lie above patches of a thinner and a denser layer: 2 (0.20 eV a cell), 8 (0.70 eV a cell). Either the copies gather into islands, or the cell or the search missed a lower arrangement.", "whether_the_methods_agree_on_further_copies": {"margin_eV": 0.05, "on_each_member's_sign": {"agree": 9, "disagree": 0}, "on_each_pair's_order": {"agree": 31, "disagree": 4, "too_close_to_tell": 1}}, "run_times": ["a search for a fragment's layers with the learned potential PET-MAD (210 atoms): 6,710 s on 16 vCPUs (AMD EPYC).", "anneals by molecular dynamics, and relaxations with a learned potential, and not DFT, 9 runs (111 to 199 atoms): 98 to 193 s each on one shared H100.", "relaxations with a learned potential, and not DFT, 9 runs (111 to 199 atoms): 2 to 4 s each on one shared H100.", "rev-vdW-DF2 relaxation of a slab in our DFT code, 37 runs (100 to 199 atoms): 59 to 1,241 s each on 16 vCPUs (AMD EPYC).", "rev-vdW-DF2 single point on a slab in our DFT code, with a search for lower electronic states, 11 runs (100 to 199 atoms): 37 to 1,513 s each on 16 vCPUs (AMD EPYC).", "r²SCAN+rVV10 single point on a slab in our DFT code, with a search for lower electronic states, 10 runs (100 to 199 atoms): 313 to 417 s each on 16 vCPUs (AMD EPYC).", "optB88-vdW single point on a slab in our DFT code, with a search for lower electronic states, 10 runs (100 to 199 atoms): 75 to 159 s each on 16 vCPUs (AMD EPYC).", "RPBE single point on a slab in our DFT code, with a search for lower electronic states, 10 runs (100 to 199 atoms): 57 to 124 s each on 16 vCPUs (AMD EPYC)."]}